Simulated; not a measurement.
{"material": "amorphous CaGeO₃ on 4H-SiC", "family": "amorphous insulators on GaN and silicon carbide", "design": {"channel": "4H-SiC", "host": "Ca", "guest": "Ge", "share": 0.5, "nitrogen": 0}, "what": "one periodic stack of amorphous CaGeO₃ and 4H-SiC(0001), with two interfaces", "formula": "Ca21C120Ge21H24O75Si120", "method": "Quenched from the melt with the learned potential PET-MAD, and partly relaxed in r²SCAN with the channel's inner planes held. The barriers use this stack's line-up, HSE06 edges for the channel, and dielectric-dependent PBE0 edges for the vibrating glass. The channel is two mirrored halves, whose backs are capped with hydrogen and face each other across a gap.", "check_against_measurements": {"summary": "Barriers for holes were compared with 18 photoemission values from three groups, mostly of simple oxides on GaN. A change of insulator within one group's values was 0.63 eV off, against 1.03 eV for predicting no change, but among the metal oxides alone it was hardly better than predicting no change. Barriers for electrons failed the same check (1.6 eV off, no better than no change), and oxynitrides, the interface's own dipole and the other properties are unchecked.", "properties": {"barrier for holes": {"bar": "missed, with an error in a change of 0.63 eV, where 0.5 was allowed and predicting no change gives 1.03", "least_change_taken_as_resolved": "0.65 eV"}}, "failed": {"barrier for electrons": "an error in a change of 1.63 eV, against a bar of 0.50 and 1.60 for predicting no change"}}, "known_limit": "Against 12 measured cases on GaN and SiC, ten of this method's conduction edges were within about 0.8 eV, as often high as low. MgO's was about 3 eV too low, and that of an oxide of Al and Ti 1.5 eV too high. So a change in the barrier for electrons between insulators was no better than predicting none.", "caveats": ["By our own rule, a cell is partly crystallised if its cations' strongest Bragg peak is over half a perfect crystal's. Glassy ones have 0.15 to 0.4 of it, and some lie between.", "The hybrid's gaps of these glasses can miss those of real films by about 2 eV either way. Silica's is 9.9 eV against a measured 8.9 (Afanas'ev and Stesmans, 2000), and MgO's barriers on GaN are 2.3 eV for holes and 0.1 for electrons, against a measured 1.2 and 2.8 (Supardan and colleagues, 2019)."], "quench_ps": 13.8, "partly_crystallised": false, "strongest_bragg_peak_of_the_cations": 0.188, "barriers_ev": {"electrons": 0.318, "holes": 2.604}, "r2scan_gap_at_one_k_point_ev": 1.907, "largest_force_left_ev_angstrom": 0.274, "structure_from_learned_potential": {"lattice_angstrom": [[9.228, 5.328, 0.0], [-9.228, 5.328, 0.0], [0.0, 0.0, 48.85]], "sites_fractional": [["Si", 0.9982, 0.5027, 0.56], ["Si", 0.1659, 0.8385, 0.5603], ["Si", 0.9943, 0.9979, 0.5608], ["Si", 0.1667, 0.334, 0.5626], ["Si", 0.3332, 0.6682, 0.562], ["Si", 0.3318, 0.1646, 0.5619], ["Si", 0.4988, 0.5001, 0.5624], ["Si", 0.6624, 0.834, 0.5596], ["Si", 0.4992, 0.0054, 0.5608], ["Si", 0.6687, 0.3342, 0.5613], ["Si", 0.8309, 0.6703, 0.5613], ["Si", 0.8326, 0.1708, 0.5613], ["C", 0.1659, 0.6694, 0.5488], ["C", 0.3316, 0.0017, 0.5474], ["C", 0.1643, 0.1655, 0.5492], ["C", 0.3327, 0.5007, 0.5488], ["C", 0.4975, 0.8353, 0.5481], ["C", 0.4996, 0.3326, 0.5495], ["C", 0.6647, 0.6673, 0.5481], ["C", 0.8309, 0.003, 0.5483], ["C", 0.6684, 0.17, 0.5478], ["C", 0.8317, 0.5037, 0.5483], ["C", 0.9971, 0.8338, 0.5479], ["C", 0.0002, 0.3355, 0.5485], ["Si", 0.1668, 0.6671, 0.5097], ["Si", 0.333, 0.0005, 0.5093], ["Si", 0.1664, 0.1664, 0.5101], ["Si", 0.3332, 0.5001, 0.5101], ["Si", 0.4993, 0.8333, 0.5096], ["Si", 0.4997, 0.3329, 0.5101], ["Si", 0.666, 0.6664, 0.5095], ["Si", 0.8329, 0.001, 0.5094], ["Si", 0.6671, 0.1673, 0.5094], ["Si", 0.8328, 0.5008, 0.5095], ["Si", 0.9994, 0.8333, 0.5094], ["Si", 0.0002, 0.3336, 0.5097], ["C", 0.1667, 0.5, 0.4967], ["C", 0.3333, 0.8333, 0.4967], ["C", 0.1667, 1.0, 0.4967], ["C", 0.3333, 0.3333, 0.4967], ["C", 0.5, 0.6667, 0.4967], ["C", 0.5, 0.1667, 0.4967], ["C", 0.6667, 0.5, 0.4967], ["C", 0.8333, 0.8333, 0.4967], ["C", 0.6667, 1.0, 0.4967], ["C", 0.8333, 0.3333, 0.4967], ["C", 0.0, 0.6667, 0.4967], ["C", 0.0, 0.1667, 0.4967], ["Si", 0.1667, 0.5, 0.4579], ["Si", 0.3333, 0.8333, 0.4579], ["Si", 0.1667, 1.0, 0.4579], ["Si", 0.3333, 0.3333, 0.4579], ["Si", 0.5, 0.6667, 0.4579], ["Si", 0.5, 0.1667, 0.4579], ["Si", 0.6667, 0.5, 0.4579], ["Si", 0.8333, 0.8333, 0.4579], ["Si", 0.6667, 1.0, 0.4579], ["Si", 0.8333, 0.3333, 0.4579], ["Si", 0.0, 0.6667, 0.4579], ["Si", 0.0, 0.1667, 0.4579], ["C", 0.1667, 0.6667, 0.445], ["C", 0.3333, 0.0, 0.445], ["C", 0.1667, 0.1667, 0.445], ["C", 0.3333, 0.5, 0.445], ["C", 0.5, 0.8333, 0.445], ["C", 0.5, 0.3333, 0.445], ["C", 0.6667, 0.6667, 0.445], ["C", 0.8333, 0.0, 0.445], ["C", 0.6667, 0.1667, 0.445], ["C", 0.8333, 0.5, 0.445], ["C", 0.0, 0.8333, 0.445], ["C", 0.0, 0.3333, 0.445], ["Si", 0.1667, 0.6667, 0.4063], ["Si", 0.3333, 0.0, 0.4063], ["Si", 0.1667, 0.1667, 0.4063], ["Si", 0.3333, 0.5, 0.4063], ["Si", 0.5, 0.8333, 0.4063], ["Si", 0.5, 0.3333, 0.4063], ["Si", 0.6667, 0.6667, 0.4063], ["Si", 0.8333, 0.0, 0.4063], ["Si", 0.6667, 0.1667, 0.4063], ["Si", 0.8333, 0.5, 0.4063], ["Si", 0.0, 0.8333, 0.4063], ["Si", 0.0, 0.3333, 0.4063], ["C", 1.0, 0.5, 0.3936], ["C", 0.1667, 0.8333, 0.3936], ["C", 0.0, 0.0, 0.3936], ["C", 0.1667, 0.3333, 0.3936], ["C", 0.3333, 0.6667, 0.3936], ["C", 0.3333, 0.1667, 0.3936], ["C", 0.5, 0.5, 0.3936], ["C", 0.6667, 0.8333, 0.3936], ["C", 0.5, 1.0, 0.3936], ["C", 0.6667, 0.3333, 0.3936], ["C", 0.8333, 0.6667, 0.3936], ["C", 0.8333, 0.1667, 0.3936], ["Si", 1.0, 0.5, 0.3548], ["Si", 0.1667, 0.8333, 0.3548], ["Si", 0.0, 0.0, 0.3548], ["Si", 0.1667, 0.3333, 0.3548], ["Si", 0.3333, 0.6667, 0.3548], ["Si", 0.3333, 0.1667, 0.3548], ["Si", 0.5, 0.5, 0.3548], ["Si", 0.6667, 0.8333, 0.3548], ["Si", 0.5, 1.0, 0.3548], ["Si", 0.6667, 0.3333, 0.3548], ["Si", 0.8333, 0.6667, 0.3548], ["Si", 0.8333, 0.1667, 0.3548], ["C", 0.1667, 0.6667, 0.3419], ["C", 0.3333, 0.0, 0.3419], ["C", 0.1667, 0.1667, 0.3419], ["C", 0.3333, 0.5, 0.3419], ["C", 0.5, 0.8333, 0.3419], ["C", 0.5, 0.3333, 0.3419], ["C", 0.6667, 0.6667, 0.3419], ["C", 0.8333, 0.0, 0.3419], ["C", 0.6667, 0.1667, 0.3419], ["C", 0.8333, 0.5, 0.3419], ["C", 0.0, 0.8333, 0.3419], ["C", 0.0, 0.3333, 0.3419], ["H", 0.1667, 0.6667, 0.32], ["H", 0.3333, 0.0, 0.32], ["H", 0.1667, 0.1667, 0.32], ["H", 0.3333, 0.5, 0.32], ["H", 0.5, 0.8333, 0.32], ["H", 0.5, 0.3333, 0.32], ["H", 0.6667, 0.6667, 0.32], ["H", 0.8333, 0.0, 0.32], ["H", 0.6667, 0.1667, 0.32], ["H", 0.8333, 0.5, 0.32], ["H", 0.0, 0.8333, 0.32], ["H", 0.0, 0.3333, 0.32], ["Si", 0.0006, 0.499, 0.998], ["Si", 0.1666, 0.8325, 0.0068], ["Si", 0.0018, 0.0046, 0.9972], ["Si", 0.1689, 0.3342, 0.0007], ["Si", 0.3363, 0.6668, 0.0007], ["Si", 0.336, 0.171, 0.0002], ["Si", 0.5016, 0.4991, 0.9997], ["Si", 0.6691, 0.8338, 0.0008], ["Si", 0.5042, 0.9994, 0.001], ["Si", 0.6709, 0.3351, 0.9978], ["Si", 0.8344, 0.6647, 0.9975], ["Si", 0.8368, 0.1678, 0.998], ["C", 0.1691, 0.6666, 0.0129], ["C", 0.3356, 0.0014, 0.0121], ["C", 0.1675, 0.1661, 0.013], ["C", 0.3358, 0.5014, 0.0132], ["C", 0.5016, 0.8329, 0.0138], ["C", 0.5033, 0.3343, 0.0129], ["C", 0.6689, 0.6662, 0.012], ["C", 0.8354, 0.0002, 0.0124], ["C", 0.6684, 0.167, 0.0123], ["C", 0.8357, 0.5015, 0.0122], ["C", 0.0001, 0.8347, 0.0116], ["C", 0.0021, 0.3343, 0.0125], ["Si", 0.1665, 0.6656, 0.0521], ["Si", 0.3343, 0.0012, 0.0521], ["Si", 0.1662, 0.1667, 0.0513], ["Si", 0.334, 0.5001, 0.0516], ["Si", 0.501, 0.8334, 0.052], ["Si", 0.5011, 0.3341, 0.0512], ["Si", 0.667, 0.6659, 0.0511], ["Si", 0.8341, 0.0007, 0.051], ["Si", 0.6678, 0.1673, 0.051], ["Si", 0.8331, 0.4997, 0.0506], ["Si", 0.999, 0.8335, 0.0515], ["Si", 0.9995, 0.3331, 0.051], ["C", 0.1667, 0.5, 0.0643], ["C", 0.3333, 0.8333, 0.0643], ["C", 0.1667, 1.0, 0.0643], ["C", 0.3333, 0.3333, 0.0643], ["C", 0.5, 0.6667, 0.0643], ["C", 0.5, 0.1667, 0.0643], ["C", 0.6667, 0.5, 0.0643], ["C", 0.8333, 0.8333, 0.0643], ["C", 0.6667, 1.0, 0.0643], ["C", 0.8333, 0.3333, 0.0643], ["C", 0.0, 0.6667, 0.0643], ["C", 0.0, 0.1667, 0.0643], ["Si", 0.1667, 0.5, 0.1031], ["Si", 0.3333, 0.8333, 0.1031], ["Si", 0.1667, 1.0, 0.1031], ["Si", 0.3333, 0.3333, 0.1031], ["Si", 0.5, 0.6667, 0.1031], ["Si", 0.5, 0.1667, 0.1031], ["Si", 0.6667, 0.5, 0.1031], ["Si", 0.8333, 0.8333, 0.1031], ["Si", 0.6667, 1.0, 0.1031], ["Si", 0.8333, 0.3333, 0.1031], ["Si", 0.0, 0.6667, 0.1031], ["Si", 0.0, 0.1667, 0.1031], ["C", 0.1667, 0.6667, 0.116], ["C", 0.3333, 0.0, 0.116], ["C", 0.1667, 0.1667, 0.116], ["C", 0.3333, 0.5, 0.116], ["C", 0.5, 0.8333, 0.116], ["C", 0.5, 0.3333, 0.116], ["C", 0.6667, 0.6667, 0.116], ["C", 0.8333, 0.0, 0.116], ["C", 0.6667, 0.1667, 0.116], ["C", 0.8333, 0.5, 0.116], ["C", 0.0, 0.8333, 0.116], ["C", 0.0, 0.3333, 0.116], ["Si", 0.1667, 0.6667, 0.1546], ["Si", 0.3333, 0.0, 0.1546], ["Si", 0.1667, 0.1667, 0.1546], ["Si", 0.3333, 0.5, 0.1546], ["Si", 0.5, 0.8333, 0.1546], ["Si", 0.5, 0.3333, 0.1546], ["Si", 0.6667, 0.6667, 0.1546], ["Si", 0.8333, 0.0, 0.1546], ["Si", 0.6667, 0.1667, 0.1546], ["Si", 0.8333, 0.5, 0.1546], ["Si", 0.0, 0.8333, 0.1546], ["Si", 0.0, 0.3333, 0.1546], ["C", 1.0, 0.5, 0.1674], ["C", 0.1667, 0.8333, 0.1674], ["C", 0.0, 0.0, 0.1674], ["C", 0.1667, 0.3333, 0.1674], ["C", 0.3333, 0.6667, 0.1674], ["C", 0.3333, 0.1667, 0.1674], ["C", 0.5, 0.5, 0.1674], ["C", 0.6667, 0.8333, 0.1674], ["C", 0.5, 1.0, 0.1674], ["C", 0.6667, 0.3333, 0.1674], ["C", 0.8333, 0.6667, 0.1674], ["C", 0.8333, 0.1667, 0.1674], ["Si", 1.0, 0.5, 0.2062], ["Si", 0.1667, 0.8333, 0.2062], ["Si", 0.0, 0.0, 0.2062], ["Si", 0.1667, 0.3333, 0.2062], ["Si", 0.3333, 0.6667, 0.2062], ["Si", 0.3333, 0.1667, 0.2062], ["Si", 0.5, 0.5, 0.2062], ["Si", 0.6667, 0.8333, 0.2062], ["Si", 0.5, 1.0, 0.2062], ["Si", 0.6667, 0.3333, 0.2062], ["Si", 0.8333, 0.6667, 0.2062], ["Si", 0.8333, 0.1667, 0.2062], ["C", 0.1667, 0.6667, 0.2191], ["C", 0.3333, 0.0, 0.2191], ["C", 0.1667, 0.1667, 0.2191], ["C", 0.3333, 0.5, 0.2191], ["C", 0.5, 0.8333, 0.2191], ["C", 0.5, 0.3333, 0.2191], ["C", 0.6667, 0.6667, 0.2191], ["C", 0.8333, 0.0, 0.2191], ["C", 0.6667, 0.1667, 0.2191], ["C", 0.8333, 0.5, 0.2191], ["C", 0.0, 0.8333, 0.2191], ["C", 0.0, 0.3333, 0.2191], ["H", 0.1667, 0.6667, 0.241], ["H", 0.3333, 0.0, 0.241], ["H", 0.1667, 0.1667, 0.241], ["H", 0.3333, 0.5, 0.241], ["H", 0.5, 0.8333, 0.241], ["H", 0.5, 0.3333, 0.241], ["H", 0.6667, 0.6667, 0.241], ["H", 0.8333, 0.0, 0.241], ["H", 0.6667, 0.1667, 0.241], ["H", 0.8333, 0.5, 0.241], ["H", 0.0, 0.8333, 0.241], ["H", 0.0, 0.3333, 0.241], ["O", 0.8387, 0.1864, 0.596], ["Ge", 0.301, 0.263, 0.6841], ["O", 0.8359, 0.8525, 0.691], ["O", 0.9866, 0.5009, 0.5941], ["O", 0.9424, 0.777, 0.8481], ["O", 0.7161, 0.3075, 0.7642], ["O", 0.3167, 0.8089, 0.7002], ["Ca", 0.6677, 0.1577, 0.9377], ["O", 0.4958, 0.6581, 0.6929], ["Ge", 0.851, 0.3427, 0.6123], ["O", 0.5915, 0.8938, 0.6679], ["O", 0.8381, 0.6759, 0.9646], ["Ca", 0.6089, 0.6539, 0.7786], ["O", 0.9689, 0.9784, 0.5944], ["O", 0.3451, 0.6779, 0.967], ["O", 0.3335, 0.6637, 0.6501], ["O", 0.1902, 0.0237, 0.7862], ["Ca", 0.5306, 0.744, 0.8804], ["O", 0.4947, 0.1044, 0.7955], ["Ge", 0.3062, 0.9784, 0.8035], ["Ge", 0.8557, 0.2664, 0.8896], ["O", 0.2392, 0.1014, 0.7011], ["O", 0.1658, 0.3283, 0.5955], ["Ca", 0.1535, 0.8722, 0.8754], ["O", 0.7251, 0.0754, 0.8159], ["Ca", 0.9434, 0.3008, 0.8149], ["Ge", 0.341, 0.3319, 0.9508], ["O", 0.1216, 0.5825, 0.7464], ["Ge", 0.8618, 0.8369, 0.8731], ["O", 0.429, 0.0734, 0.7425], ["O", 0.672, 0.6265, 0.7308], ["Ca", 0.2441, 0.8312, 0.7428], ["O", 0.9856, 0.7586, 0.725], ["O", 0.5241, 0.8601, 0.9184], ["O", 0.6644, 0.8342, 0.5937], ["O", 0.518, 0.7769, 0.8323], ["O", 0.2, 0.4716, 0.7936], ["O", 0.7771, 0.9301, 0.8592], ["O", 0.1403, 0.0201, 0.641], ["O", 0.3414, 0.1803, 0.9668], ["Ge", 0.7201, 0.8354, 0.6645], ["Ge", 0.843, 0.0681, 0.7531], ["Ca", 0.1603, 0.6749, 0.6234], ["O", 0.6778, 0.3361, 0.9651], ["O", 0.499, 0.021, 0.5931], ["O", 0.0272, 0.6394, 0.8935], ["Ge", 0.487, 0.5559, 0.7209], ["O", 0.9989, 0.9344, 0.8973], ["Ca", 0.6138, 0.4463, 0.6287], ["O", 0.2568, 0.8075, 0.7902], ["O", 0.8409, 0.1678, 0.9654], ["O", 0.3198, 0.9814, 0.8395], ["O", 0.0499, 0.5289, 0.8432], ["O", 0.8262, 0.6829, 0.5958], ["Ca", 0.3194, 0.2064, 0.7519], ["Ge", 0.698, 0.9093, 0.8257], ["O", 0.3281, 0.1547, 0.5959], ["O", 0.511, 0.4032, 0.7775], ["Ge", 0.5766, 0.1184, 0.7628], ["Ca", 0.2792, 0.668, 0.8233], ["O", 0.1624, 0.8484, 0.5941], ["Ca", 0.8353, 0.5189, 0.8587], ["O", 0.4893, 0.4877, 0.966], ["Ge", 0.8423, 0.7913, 0.7238], ["O", 0.0074, 0.3745, 0.638], ["O", 0.1655, 0.351, 0.7348], ["O", 0.8147, 0.2691, 0.8557], ["O", 0.4967, 0.9801, 0.9671], ["Ca", 0.8706, 0.5216, 0.9363], ["O", 0.9538, 0.392, 0.6979], ["Ge", 0.6738, 0.4171, 0.788], ["O", 0.297, 0.6663, 0.8733], ["Ge", 0.2089, 0.4952, 0.7589], ["O", 0.5034, 0.4977, 0.5954], ["O", 0.7681, 0.8301, 0.8044], ["O", 0.8889, 0.1252, 0.718], ["Ge", 0.807, 0.8268, 0.6116], ["O", 0.3203, 0.9163, 0.6396], ["O", 0.9973, 0.0058, 0.9644], ["Ca", 0.59, 0.1491, 0.838], ["O", 0.6934, 0.3422, 0.5951], ["O", 0.3345, 0.6722, 0.5953], ["O", 0.8137, 0.5939, 0.7786], ["O", 0.6548, 0.0111, 0.7552], ["O", 0.0225, 0.6349, 0.6626], ["Ge", 0.4107, 0.7557, 0.6801], ["O", 0.777, 0.3705, 0.6447], ["Ca", 0.9645, 0.821, 0.7997], ["Ge", 0.496, 0.8245, 0.9519], ["O", 0.4066, 0.5923, 0.7495], ["O", 0.8335, 0.9592, 0.6389], ["O", 0.2837, 0.3006, 0.9184], ["O", 0.3932, 0.3448, 0.6542], ["O", 0.7203, 0.698, 0.8922], ["Ca", 0.16, 0.8863, 0.6776], ["O", 0.6878, 0.6946, 0.6408], ["O", 0.8433, 0.8984, 0.7513], ["O", 0.6982, 0.3836, 0.8217], ["O", 0.7588, 0.3438, 0.9047], ["O", 0.4163, 0.3745, 0.713], ["Ca", 0.8319, 0.8363, 0.9355], ["O", 0.8208, 0.1176, 0.9089], ["O", 0.0164, 0.5143, 0.966], ["O", 0.9553, 0.1913, 0.7758], ["O", 0.6525, 0.8281, 0.9667], ["O", 0.0495, 0.3831, 0.8945], ["Ca", 0.3356, 0.4904, 0.6237], ["Ge", 0.1143, 0.5534, 0.8778], ["Ca", 0.5054, 0.8779, 0.6217], ["O", 0.1872, 0.3351, 0.9675], ["Ca", 0.8954, 0.5207, 0.739], ["O", 0.1381, 0.282, 0.6797], ["Ge", 0.0378, 0.2872, 0.7079], ["Ca", 0.0356, 0.2008, 0.9316], ["Ge", 0.9472, 0.451, 0.664], ["Ge", 0.2543, 0.0014, 0.6179], ["Ca", 0.046, 0.1637, 0.6289]]}, "structure_after_r2scan": {"lattice_angstrom": [[9.228, 5.328, 0.0], [-9.228, 5.328, 0.0], [0.0, 0.0, 48.85]], "sites_fractional": [["Si", 0.998, 0.5009, 0.5598], ["Si", 0.1661, 0.8371, 0.5601], ["Si", 0.9937, 0.9956, 0.561], ["Si", 0.1661, 0.3318, 0.5625], ["Si", 0.3334, 0.6663, 0.5619], ["Si", 0.333, 0.1641, 0.5615], ["Si", 0.4989, 0.4984, 0.5622], ["Si", 0.6631, 0.8327, 0.56], ["Si", 0.4984, 0.0025, 0.561], ["Si", 0.6685, 0.3324, 0.561], ["Si", 0.8311, 0.6681, 0.5612], ["Si", 0.8321, 0.1685, 0.5612], ["C", 0.166, 0.668, 0.5489], ["C", 0.332, 0.0004, 0.5474], ["C", 0.1641, 0.1636, 0.5494], ["C", 0.3323, 0.4988, 0.5488], ["C", 0.4982, 0.8337, 0.5483], ["C", 0.5001, 0.3318, 0.5492], ["C", 0.6649, 0.6663, 0.5482], ["C", 0.8309, 0.0013, 0.5484], ["C", 0.6672, 0.1674, 0.5479], ["C", 0.8317, 0.502, 0.5482], ["C", 0.9974, 0.8324, 0.5479], ["C", 0.9998, 0.3339, 0.5485], ["Si", 0.1667, 0.6668, 0.5097], ["Si", 0.3331, 0.0003, 0.5093], ["Si", 0.1662, 0.1658, 0.5101], ["Si", 0.3332, 0.4997, 0.5101], ["Si", 0.4996, 0.8331, 0.5097], ["Si", 0.4999, 0.3327, 0.51], ["Si", 0.666, 0.6662, 0.5096], ["Si", 0.8329, 0.0007, 0.5095], ["Si", 0.6668, 0.1667, 0.5095], ["Si", 0.8327, 0.5006, 0.5094], ["Si", 0.9994, 0.8331, 0.5094], ["Si", 0.0001, 0.3332, 0.5097], ["C", 0.1667, 0.5, 0.4967], ["C", 0.3333, 0.8333, 0.4967], ["C", 0.1667, 1.0, 0.4967], ["C", 0.3333, 0.3333, 0.4967], ["C", 0.5, 0.6667, 0.4967], ["C", 0.5, 0.1667, 0.4967], ["C", 0.6667, 0.5, 0.4967], ["C", 0.8333, 0.8333, 0.4967], ["C", 0.6667, 1.0, 0.4967], ["C", 0.8333, 0.3333, 0.4967], ["C", 0.0, 0.6667, 0.4967], ["C", 0.0, 0.1667, 0.4967], ["Si", 0.1667, 0.5, 0.4579], ["Si", 0.3333, 0.8333, 0.4579], ["Si", 0.1667, 1.0, 0.4579], ["Si", 0.3333, 0.3333, 0.4579], ["Si", 0.5, 0.6667, 0.4579], ["Si", 0.5, 0.1667, 0.4579], ["Si", 0.6667, 0.5, 0.4579], ["Si", 0.8333, 0.8333, 0.4579], ["Si", 0.6667, 1.0, 0.4579], ["Si", 0.8333, 0.3333, 0.4579], ["Si", 0.0, 0.6667, 0.4579], ["Si", 0.0, 0.1667, 0.4579], ["C", 0.1667, 0.6667, 0.445], ["C", 0.3333, 0.0, 0.445], ["C", 0.1667, 0.1667, 0.445], ["C", 0.3333, 0.5, 0.445], ["C", 0.5, 0.8333, 0.445], ["C", 0.5, 0.3333, 0.445], ["C", 0.6667, 0.6667, 0.445], ["C", 0.8333, 0.0, 0.445], ["C", 0.6667, 0.1667, 0.445], ["C", 0.8333, 0.5, 0.445], ["C", 0.0, 0.8333, 0.445], ["C", 0.0, 0.3333, 0.445], ["Si", 0.1667, 0.6667, 0.4063], ["Si", 0.3333, 0.0, 0.4063], ["Si", 0.1667, 0.1667, 0.4063], ["Si", 0.3333, 0.5, 0.4063], ["Si", 0.5, 0.8333, 0.4063], ["Si", 0.5, 0.3333, 0.4063], ["Si", 0.6667, 0.6667, 0.4063], ["Si", 0.8333, 0.0, 0.4063], ["Si", 0.6667, 0.1667, 0.4063], ["Si", 0.8333, 0.5, 0.4063], ["Si", 0.0, 0.8333, 0.4063], ["Si", 0.0, 0.3333, 0.4063], ["C", 1.0, 0.5, 0.3936], ["C", 0.1667, 0.8333, 0.3936], ["C", 0.0, 0.0, 0.3936], ["C", 0.1667, 0.3333, 0.3936], ["C", 0.3333, 0.6667, 0.3936], ["C", 0.3333, 0.1667, 0.3936], ["C", 0.5, 0.5, 0.3936], ["C", 0.6667, 0.8333, 0.3936], ["C", 0.5, 1.0, 0.3936], ["C", 0.6667, 0.3333, 0.3936], ["C", 0.8333, 0.6667, 0.3936], ["C", 0.8333, 0.1667, 0.3936], ["Si", 1.0, 0.5, 0.3548], ["Si", 0.1667, 0.8333, 0.3548], ["Si", 0.0, 0.0, 0.3548], ["Si", 0.1667, 0.3333, 0.3548], ["Si", 0.3333, 0.6667, 0.3548], ["Si", 0.3333, 0.1667, 0.3548], ["Si", 0.5, 0.5, 0.3548], ["Si", 0.6667, 0.8333, 0.3548], ["Si", 0.5, 1.0, 0.3548], ["Si", 0.6667, 0.3333, 0.3548], ["Si", 0.8333, 0.6667, 0.3548], ["Si", 0.8333, 0.1667, 0.3548], ["C", 0.1667, 0.6667, 0.3419], ["C", 0.3333, 0.0, 0.3419], ["C", 0.1667, 0.1667, 0.3419], ["C", 0.3333, 0.5, 0.3419], ["C", 0.5, 0.8333, 0.3419], ["C", 0.5, 0.3333, 0.3419], ["C", 0.6667, 0.6667, 0.3419], ["C", 0.8333, 0.0, 0.3419], ["C", 0.6667, 0.1667, 0.3419], ["C", 0.8333, 0.5, 0.3419], ["C", 0.0, 0.8333, 0.3419], ["C", 0.0, 0.3333, 0.3419], ["H", 0.1667, 0.6667, 0.32], ["H", 0.3333, 0.0, 0.32], ["H", 0.1667, 0.1667, 0.32], ["H", 0.3333, 0.5, 0.32], ["H", 0.5, 0.8333, 0.32], ["H", 0.5, 0.3333, 0.32], ["H", 0.6667, 0.6667, 0.32], ["H", 0.8333, 0.0, 0.32], ["H", 0.6667, 0.1667, 0.32], ["H", 0.8333, 0.5, 0.32], ["H", 0.0, 0.8333, 0.32], ["H", 0.0, 0.3333, 0.32], ["Si", 0.9993, 0.4993, 0.9976], ["Si", 0.1664, 0.8332, 0.0062], ["Si", 0.003, 0.0068, 0.9975], ["Si", 0.1707, 0.3362, 0.0015], ["Si", 0.3348, 0.6656, 0.0013], ["Si", 0.3361, 0.1731, 0.9996], ["Si", 0.5032, 0.502, 0.0005], ["Si", 0.6691, 0.8346, 0.0012], ["Si", 0.5025, 0.9964, 0.9999], ["Si", 0.6699, 0.3367, 0.9979], ["Si", 0.8349, 0.6674, 0.997], ["Si", 0.8378, 0.1697, 0.999], ["C", 0.1675, 0.6665, 0.0126], ["C", 0.336, 0.0024, 0.0112], ["C", 0.1685, 0.1673, 0.013], ["C", 0.3366, 0.5023, 0.0139], ["C", 0.5011, 0.8328, 0.0137], ["C", 0.5031, 0.3351, 0.0128], ["C", 0.6702, 0.6682, 0.0123], ["C", 0.8357, 0.0013, 0.0125], ["C", 0.6667, 0.1665, 0.0117], ["C", 0.8353, 0.5026, 0.0118], ["C", 0.0006, 0.8363, 0.0114], ["C", 0.0031, 0.336, 0.0127], ["Si", 0.166, 0.6655, 0.052], ["Si", 0.3343, 0.0012, 0.0518], ["Si", 0.1664, 0.1666, 0.0513], ["Si", 0.3342, 0.5004, 0.0519], ["Si", 0.5009, 0.8334, 0.0519], ["Si", 0.5008, 0.3341, 0.0512], ["Si", 0.6673, 0.6661, 0.0511], ["Si", 0.8342, 0.0008, 0.0511], ["Si", 0.667, 0.1667, 0.0507], ["Si", 0.833, 0.5, 0.0505], ["Si", 0.9991, 0.8335, 0.0514], ["Si", 0.9998, 0.3336, 0.0511], ["C", 0.1667, 0.5, 0.0643], ["C", 0.3333, 0.8333, 0.0643], ["C", 0.1667, 1.0, 0.0643], ["C", 0.3333, 0.3333, 0.0643], ["C", 0.5, 0.6667, 0.0643], ["C", 0.5, 0.1667, 0.0643], ["C", 0.6667, 0.5, 0.0643], ["C", 0.8333, 0.8333, 0.0643], ["C", 0.6667, 1.0, 0.0643], ["C", 0.8333, 0.3333, 0.0643], ["C", 0.0, 0.6667, 0.0643], ["C", 0.0, 0.1667, 0.0643], ["Si", 0.1667, 0.5, 0.1031], ["Si", 0.3333, 0.8333, 0.1031], ["Si", 0.1667, 1.0, 0.1031], ["Si", 0.3333, 0.3333, 0.1031], ["Si", 0.5, 0.6667, 0.1031], ["Si", 0.5, 0.1667, 0.1031], ["Si", 0.6667, 0.5, 0.1031], ["Si", 0.8333, 0.8333, 0.1031], ["Si", 0.6667, 1.0, 0.1031], ["Si", 0.8333, 0.3333, 0.1031], ["Si", 0.0, 0.6667, 0.1031], ["Si", 0.0, 0.1667, 0.1031], ["C", 0.1667, 0.6667, 0.116], ["C", 0.3333, 0.0, 0.116], ["C", 0.1667, 0.1667, 0.116], ["C", 0.3333, 0.5, 0.116], ["C", 0.5, 0.8333, 0.116], ["C", 0.5, 0.3333, 0.116], ["C", 0.6667, 0.6667, 0.116], ["C", 0.8333, 0.0, 0.116], ["C", 0.6667, 0.1667, 0.116], ["C", 0.8333, 0.5, 0.116], ["C", 0.0, 0.8333, 0.116], ["C", 0.0, 0.3333, 0.116], ["Si", 0.1667, 0.6667, 0.1546], ["Si", 0.3333, 0.0, 0.1546], ["Si", 0.1667, 0.1667, 0.1546], ["Si", 0.3333, 0.5, 0.1546], ["Si", 0.5, 0.8333, 0.1546], ["Si", 0.5, 0.3333, 0.1546], ["Si", 0.6667, 0.6667, 0.1546], ["Si", 0.8333, 0.0, 0.1546], ["Si", 0.6667, 0.1667, 0.1546], ["Si", 0.8333, 0.5, 0.1546], ["Si", 0.0, 0.8333, 0.1546], ["Si", 0.0, 0.3333, 0.1546], ["C", 1.0, 0.5, 0.1674], ["C", 0.1667, 0.8333, 0.1674], ["C", 0.0, 0.0, 0.1674], ["C", 0.1667, 0.3333, 0.1674], ["C", 0.3333, 0.6667, 0.1674], ["C", 0.3333, 0.1667, 0.1674], ["C", 0.5, 0.5, 0.1674], ["C", 0.6667, 0.8333, 0.1674], ["C", 0.5, 1.0, 0.1674], ["C", 0.6667, 0.3333, 0.1674], ["C", 0.8333, 0.6667, 0.1674], ["C", 0.8333, 0.1667, 0.1674], ["Si", 1.0, 0.5, 0.2062], ["Si", 0.1667, 0.8333, 0.2062], ["Si", 0.0, 0.0, 0.2062], ["Si", 0.1667, 0.3333, 0.2062], ["Si", 0.3333, 0.6667, 0.2062], ["Si", 0.3333, 0.1667, 0.2062], ["Si", 0.5, 0.5, 0.2062], ["Si", 0.6667, 0.8333, 0.2062], ["Si", 0.5, 1.0, 0.2062], ["Si", 0.6667, 0.3333, 0.2062], ["Si", 0.8333, 0.6667, 0.2062], ["Si", 0.8333, 0.1667, 0.2062], ["C", 0.1667, 0.6667, 0.2191], ["C", 0.3333, 0.0, 0.2191], ["C", 0.1667, 0.1667, 0.2191], ["C", 0.3333, 0.5, 0.2191], ["C", 0.5, 0.8333, 0.2191], ["C", 0.5, 0.3333, 0.2191], ["C", 0.6667, 0.6667, 0.2191], ["C", 0.8333, 0.0, 0.2191], ["C", 0.6667, 0.1667, 0.2191], ["C", 0.8333, 0.5, 0.2191], ["C", 0.0, 0.8333, 0.2191], ["C", 0.0, 0.3333, 0.2191], ["H", 0.1667, 0.6667, 0.241], ["H", 0.3333, 0.0, 0.241], ["H", 0.1667, 0.1667, 0.241], ["H", 0.3333, 0.5, 0.241], ["H", 0.5, 0.8333, 0.241], ["H", 0.5, 0.3333, 0.241], ["H", 0.6667, 0.6667, 0.241], ["H", 0.8333, 0.0, 0.241], ["H", 0.6667, 0.1667, 0.241], ["H", 0.8333, 0.5, 0.241], ["H", 0.0, 0.8333, 0.241], ["H", 0.0, 0.3333, 0.241], ["O", 0.8372, 0.1819, 0.5959], ["Ge", 0.2981, 0.2554, 0.6841], ["O", 0.808, 0.7932, 0.694], ["O", 0.9861, 0.4985, 0.5939], ["O", 0.9116, 0.7161, 0.845], ["O", 0.6435, 0.2412, 0.7608], ["O", 0.3035, 0.789, 0.7003], ["Ca", 0.6679, 0.16, 0.9407], ["O", 0.4548, 0.6176, 0.6951], ["Ge", 0.8509, 0.3397, 0.6118], ["O", 0.5884, 0.8688, 0.6703], ["O", 0.8399, 0.6824, 0.964], ["Ca", 0.521, 0.5722, 0.7871], ["O", 0.9655, 0.9735, 0.5947], ["O", 0.34, 0.6702, 0.9675], ["O", 0.3326, 0.6586, 0.6495], ["O", 0.1643, 0.9967, 0.7881], ["Ca", 0.4842, 0.6434, 0.8843], ["O", 0.4553, 0.011, 0.7942], ["Ge", 0.2643, 0.9285, 0.8034], ["Ge", 0.834, 0.2138, 0.89], ["O", 0.233, 0.0905, 0.7001], ["O", 0.1645, 0.3244, 0.5955], ["Ca", 0.1143, 0.8232, 0.8727], ["O", 0.7119, 0.0098, 0.813], ["Ca", 0.8991, 0.252, 0.8142], ["Ge", 0.3483, 0.3451, 0.9511], ["O", 0.0812, 0.5242, 0.7471], ["Ge", 0.8122, 0.7537, 0.8697], ["O", 0.3653, 0.0042, 0.7429], ["O", 0.6326, 0.6214, 0.7394], ["Ca", 0.1891, 0.7645, 0.7422], ["O", 0.9369, 0.7079, 0.7355], ["O", 0.5115, 0.8002, 0.9175], ["O", 0.6668, 0.8329, 0.5943], ["O", 0.4761, 0.7062, 0.8197], ["O", 0.1551, 0.4055, 0.7944], ["O", 0.7046, 0.8282, 0.8574], ["O", 0.1524, 0.0226, 0.6401], ["O", 0.3413, 0.1872, 0.9659], ["Ge", 0.7196, 0.8151, 0.666], ["Ge", 0.8103, 0.0547, 0.7469], ["Ca", 0.1615, 0.6717, 0.6225], ["O", 0.6747, 0.3388, 0.965], ["O", 0.4941, 0.0112, 0.5935], ["O", 0.0158, 0.6016, 0.8927], ["Ge", 0.4564, 0.5319, 0.7246], ["O", 0.9421, 0.8599, 0.8943], ["Ca", 0.6083, 0.4356, 0.6281], ["O", 0.1748, 0.7478, 0.7913], ["O", 0.8446, 0.1753, 0.9663], ["O", 0.2904, 0.9264, 0.8391], ["O", 0.0057, 0.4684, 0.843], ["O", 0.8266, 0.6783, 0.5957], ["Ca", 0.2806, 0.1592, 0.7505], ["Ge", 0.6637, 0.8348, 0.8214], ["O", 0.3355, 0.1568, 0.5956], ["O", 0.4645, 0.338, 0.7825], ["Ge", 0.5223, 0.0514, 0.7601], ["Ca", 0.2334, 0.6137, 0.8207], ["O", 0.1646, 0.8474, 0.594], ["Ca", 0.7877, 0.4536, 0.8603], ["O", 0.496, 0.4971, 0.9666], ["Ge", 0.8112, 0.7625, 0.7295], ["O", 0.0058, 0.3693, 0.6374], ["O", 0.1324, 0.2944, 0.7336], ["O", 0.7755, 0.1846, 0.8569], ["O", 0.4939, 0.9692, 0.9655], ["Ca", 0.8602, 0.5182, 0.9355], ["O", 0.9473, 0.3774, 0.6965], ["Ge", 0.6285, 0.3457, 0.7893], ["O", 0.2711, 0.6051, 0.8687], ["Ge", 0.1534, 0.4236, 0.7596], ["O", 0.5025, 0.494, 0.5951], ["O", 0.7353, 0.752, 0.8014], ["O", 0.8569, 0.0992, 0.7113], ["Ge", 0.8064, 0.8191, 0.612], ["O", 0.3268, 0.9144, 0.6392], ["O", 0.0018, 0.0153, 0.9646], ["Ca", 0.5575, 0.061, 0.8365], ["O", 0.6929, 0.3379, 0.5948], ["O", 0.3351, 0.6686, 0.5952], ["O", 0.7816, 0.5109, 0.7811], ["O", 0.6181, 0.9667, 0.7486], ["O", 0.0267, 0.6317, 0.6625], ["Ge", 0.4014, 0.7364, 0.6809], ["O", 0.7776, 0.3691, 0.6444], ["Ca", 0.9342, 0.7428, 0.7962], ["Ge", 0.4921, 0.8082, 0.9515], ["O", 0.3545, 0.5381, 0.7525], ["O", 0.8416, 0.9433, 0.6418], ["O", 0.3047, 0.343, 0.9181], ["O", 0.395, 0.3397, 0.655], ["O", 0.6798, 0.591, 0.8842], ["Ca", 0.1761, 0.8881, 0.6756], ["O", 0.6812, 0.6812, 0.6404], ["O", 0.8566, 0.9158, 0.7498], ["O", 0.6622, 0.296, 0.8213], ["O", 0.7559, 0.3143, 0.9038], ["O", 0.4073, 0.3562, 0.7147], ["Ca", 0.8349, 0.8593, 0.936], ["O", 0.8111, 0.0823, 0.9135], ["O", 0.0082, 0.508, 0.9652], ["O", 0.8965, 0.2099, 0.7662], ["O", 0.654, 0.8304, 0.9671], ["O", 0.0286, 0.3366, 0.8929], ["Ca", 0.3351, 0.4851, 0.6232], ["Ge", 0.088, 0.5057, 0.876], ["Ca", 0.5062, 0.8696, 0.6224], ["O", 0.194, 0.343, 0.9683], ["Ca", 0.8508, 0.4499, 0.7418], ["O", 0.1322, 0.2681, 0.6779], ["Ge", 0.0179, 0.2591, 0.7046], ["Ca", 0.0319, 0.225, 0.9357], ["Ge", 0.9476, 0.4471, 0.6633], ["Ge", 0.2645, 0.0015, 0.6169], ["Ca", 0.0448, 0.1561, 0.6283]]}, "definitions": "The barrier for holes is the channel's valence edge less the insulator's, and that for electrons is the insulator's conduction edge less the channel's. By our own rule, the glass's valence edge passes over one filled level for every 20 anions, which in oxides usually puts it 0.2 to 0.7 eV under the highest, and with nitrogen can put it further. Its conduction edge passes over up to as many empty levels that are spread over fewer than ten atoms.", "run_times": ["r²SCAN and HSE06 on the channel's crystal (8 atoms): 8 s on 16 vCPUs (Intel Xeon).", "melt, quench and vibrations of the glass with PET-MAD, 6 runs (115 atoms): 1,063 to 2,208 s each on 4 vCPUs (AMD EPYC, Intel Xeon).", "r²SCAN relaxation of the glass in the DFT code, 6 runs (115 atoms): 209 to 1,863 s each on 16 vCPUs (Intel Xeon).", "levels of the glass in the DFT code, once with HSE06 and twice with dielectric-dependent PBE0, 6 runs (115 atoms): 537 to 1,108 s each on 16 vCPUs (Intel Xeon).", "melt and quench of the insulator on the channel with PET-MAD, 10 runs (285 atoms): 539 to 1,440 s each on 16 vCPUs (AMD EPYC, Intel Xeon).", "r²SCAN relaxation of the stack in the DFT code, 10 runs (381 atoms): 251 to 680 s each on 16 vCPUs (Intel Xeon)."]}